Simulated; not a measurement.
{"formula": "Ca2Ta2O7", "space_group": "Fd-3m", "property": "vacancy", "of": {"defect": "Ta vacancy", "charge": 0}, "method": {"name": "r²SCAN supercell, relaxed in a fixed cell", "program": "dft", "known_error": "In 25 pure metals the vacancy's energy was 0.3 eV from the measured one on average and up to 1.1 eV off, and five vacancies other than O's in compounds with a gap were 0.2 to 1.1 eV too low; no alloy or metallic compound was checked, and of magnetic compounds only two oxides, whose O vacancies were 0.3 and 0.9 eV too high."}, "notes": ["Only the neutral defect was calculated, though in a crystal with a gap a charged one may cost less.", "The values leave out spin–orbit coupling.", "The remaining notes are on the crystal's structure and ground state.", "A real form can lie above another if it is made at high pressure or temperature. DFT can also misrank two forms, as r²SCAN puts rutile above anatase, and hcp Co above bcc.", "The gap in r²SCAN is typically 20 to 30% too narrow, by our tests."], "structure": {"origin_choice": 2, "cell": {"a": 10.432}, "sites": [["Ca", "16c", 0, 0, 0], ["Ta", "16d", 0.5, 0.5, 0.5], ["O", "8a", 0.125, 0.125, 0.125], ["O", "48f", 0.4326, 0.125, 0.125]], "relaxed_in": "r²SCAN", "starting_structure": "a measured one from the Crystallography Open Database"}, "values": {"formation_energy_with_its_atom_put_in_its_element_eV": null, "element_as": null, "change_of_net_moment_muB": null}, "ground_state": {"method": "r²SCAN", "program": "dft", "energy_above_hull_meV_per_atom": 15, "magnetic_order": "none"}, "notes_on_the_results": {"notes": ["Its energy isn't settled. The electrons or holes that it frees crowd the bands of so small a supercell, which can make its energy far too high. In a supercell of 88 atoms that repeats every 10.4 Å, the calculation gave 12.12 eV for the vacancy, against bcc Ta (space group Im-3m). That is after 7.14 eV was taken off, by an estimate, for electrons or holes that crowd the bands. A lone vacancy's energy in this crystal may be very different, so nothing here counts as a value. A learned potential (PET-OMat) gave DFT its first guess. Five further starting structures for DFT had a new bond or two between the vacancy's anions. Those gave no clearly lower form.", "The remaining notes are on the crystal's structure and ground state.", "The crystal lies 15 meV per atom above another structure of this formula, one built by analogy with a form of Ca₂Nb₂O₇, in space group P2_1."]}, "run_times": {"this_property": ["The learned potential PET-OMat, relaxations of a supercell with a vacancy (87 atoms, 1 defect position): 87 s on 16 vCPUs (AMD EPYC).", "r²SCAN relaxation in a fixed cell, 15 runs (4 k-points): from 17 s (87 atoms, 7 steps) to 80 s (87 atoms, spin-polarised, 11 steps) on 16 vCPUs (AMD EPYC), summing to 12 min.", "r²SCAN single point, 18 runs (87 atoms): from 19 s (4 k-points, spin-polarised) to 2.2 min (3×3×3 k-mesh, spin-polarised) on 16 vCPUs (AMD EPYC), summing to 13 min.", "r²SCAN single point, 3 runs: from 5 s (22 atoms, 16 k-points) to 24 s (87 atoms, 4 k-points) on 4 vCPUs (AMD EPYC), summing to 38 s.", "Together these used 7.3 vCPU-hours.", "Its runs, timed or not, include those on the perfect crystal, but not any shared ones behind its element's energy."]}}